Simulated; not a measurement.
{"formula": "Sc3Ru2Zn", "space_group": "P4/mmm", "property": "plasma frequency and Fermi velocity", "method": {"name": "r²SCAN", "program": "The DFT code and BoltzTraP2 26.3.1", "known_error": "In our tests on 28 metals, its plasma frequencies missed the measured ones by 13% in the median and were mostly too high, most of all in the magnets Fe and FeSn, at 1.7 and 2.6 times the measured."}, "notes": ["BoltzTraP2 interpolated the bands from 192 irreducible k-points. The sums over the Fermi surface are at 300 K, without spin–orbit coupling. The plasma frequency is Drude's, unscreened. All electrons are taken to have one mean free path λ, which isn't calculated. Correlations that make electrons heavier are left out."], "structure": {"cell": {"a": 3.243, "c": 9.749}, "sites": [["Sc", "1a", 0, 0, 0], ["Sc", "2g", 0, 0, 0.3168], ["Ru", "2h", 0.5, 0.5, 0.1666], ["Zn", "1d", 0.5, 0.5, 0.5]], "relaxed_in": "r²SCAN", "starting_structure": "a calculated one, made by putting other elements into a structure from the Materials Project or the Crystallography Open Database and relaxing it with the learned potential PET-OMat"}, "values": {"plasma_frequency_eV": 5.57, "rms_fermi_velocity_1e5_m_per_s": 5.72, "resistivity_times_mean_free_path_1e-16_ohm_m2": 9.6, "lowest_plasma_frequency_eV": 5.55, "highest_plasma_frequency_eV": 5.61, "resistivity_times_mean_free_path_along_best_axis_1e-16_ohm_m2": 9.13, "resistivity_times_mean_free_path_along_worst_axis_1e-16_ohm_m2": 10.7}, "ground_state": {"method": "r²SCAN", "program": "dft", "energy_above_hull_meV_per_atom": 1, "magnetic_order": "none"}, "notes_on_the_results": {"notes": ["The plasma frequency is 5.55 eV in the ab plane and 5.61 along c, with a root mean square of 5.57. On their own k-mesh, these sums have 0.62 states per eV and atom at the Fermi level.", "The resistivity times λ is 9.13 × 10⁻¹⁶ Ω m² in the ab plane and 10.7 along c, with a harmonic mean of 9.60."]}, "run_times": {"this_property": ["r²SCAN single point with band energies, 3 runs (6 atoms, 432 k-points): from 11 s (bands at 84 k-points) to 17 s (bands at 320 k-points) on 4 vCPUs (AMD EPYC), summing to 43 s.", "BoltzTraP2, band interpolation and Boltzmann transport, 2 runs (6 atoms, 5 bands): 9 s (84 irreducible k-points) and 9 s (192 irreducible k-points) on 4 vCPUs (Intel Xeon).", "Together these used 4.1 vCPU-minutes."]}}